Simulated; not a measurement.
{"formula": "Ti3Co2Ga", "space_group": "P4/mmm", "property": "Bader charges", "method": {"name": "r²SCAN, with Bader's analysis of the density", "program": "our DFT code", "known_error": "In our tests on over 100 crystals, our DFT code's and VASP's mean charges of an element differed by 0.01 e in the median, and by about 0.3 e at most, in perchlorates, where our DFT code's match a calculation with all the electrons."}, "notes": ["Sites are numbered by element in the order of the structure's list, and are given only where an element's atoms differ by 0.05 e or more.", "A Bader charge is not an oxidation state: in a salt it's usually smaller, and in an alloy it also counts how the atoms share the space.", "Our own script averages the atoms' charges, and gives any maximum of the density on a bond between two like atoms of a non-metal or metalloid to those atoms.", "Electrons between the atoms, as in an electride, count as an atom's unless the density has a maximum there.", "The remaining notes are on the crystal's structure and ground state.", "r²SCAN puts the magnetic metals Cr, Fe and Co too low in energy beside many of their compounds, so one that has been made can seem unstable, most of all where that element is among its competing phases.", "r²SCAN can give a metal moments that are too large, or that the real one lacks, and can choose the wrong order."], "values": {"mean_charges_e": {"Ti": 1.21, "Co": -1.27, "Ga": -1.09}, "charges_of_unlike_sites_e": {"Ti1": 1.31, "Ti2": 1.16}, "mean_basin_volumes_Å3": {"Ti": 10.6, "Co": 16.9, "Ga": 19.2}}, "structure": {"cell": {"a": 3.023, "c": 9.268}, "sites": [["Ti", "1a", 0, 0, 0], ["Ti", "2g", 0, 0, 0.3179], ["Co", "2h", 0.5, 0.5, 0.1605], ["Ga", "1d", 0.5, 0.5, 0.5]], "relaxed_in": "r²SCAN", "starting_structure": "a calculated one from the Alexandria database"}, "ground_state": {"method": "r²SCAN", "program": "our DFT code", "energy_above_hull_meV_per_atom": 39, "magnetic_order": "ferromagnetic"}, "run_times": {"this_property": ["Our DFT code, r²SCAN single point with Bader charges (6 atoms, 1,024 k-points, spin-polarised): 42 s on 4 vCPUs (AMD EPYC)."]}}